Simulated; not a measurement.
{"formula": "MnTiTeO6", "space_group": "P-31c", "property": "dielectric response", "method": {"name": "r²SCAN+U (U = 1.7 eV on Mn and 1.4 eV on Ti) finite displacements for the vibrations and the Born charges, by forces and Berry phases, and HSE06 perturbation theory for the electronic permittivity, at 0 K, in its magnetic order", "program": "dft", "known_error": "In our tests of this method on magnetic insulators in which HSE06 gave a value, most of them with a U, the electronic permittivity was typically 5% from the measured one (12 crystals, whose mean errors reached 10%), and the static one typically 7% (15, many measured at room temperature, whose mean errors reached 21%)."}, "notes": ["Perturbation theory here doesn't take r²SCAN with spin, so the electronic permittivity is HSE06's, on the same structure.", "The indices and the reflectance, at normal incidence, hold well below the gap and above the vibrations, and the polarisability is by Clausius and Mossotti's relation. A single permittivity is a mean over directions, and the single index and the reflectance follow from the mean electronic permittivity. The principal indices are listed lowest first, and the birefringence is their spread.", "Tensors have x along a and y in the plane of a and b, and a Born tensor is that of the atom at its site's listed position, with a row for each direction of the field.", "The listed frequencies are harmonic, at Γ and transverse, with each degenerate set given once. Stability away from Γ wasn't calculated.", "The values leave out spin–orbit coupling.", "The remaining notes are on the crystal's structure and ground state.", "In our tests on oxides of divalent Mn or Ni, the gap in r²SCAN with a U was mostly too narrow, by up to 1.8 eV.", "r²SCAN+U can choose the wrong magnetic order, or give one to a crystal that really has none."], "structure": {"cell": {"a": 5.12, "c": 9.267}, "sites": [["Mn", "2b", 0, 0, 0], ["Ti", "2c", "1/3", "2/3", 0.25], ["Te", "2d", "2/3", "1/3", 0.25], ["O", "12i", 0.0064, 0.3643, 0.6366]], "relaxed_in": "r²SCAN+U (U = 1.7 eV on Mn and 1.4 eV on Ti)", "starting_structure": "a calculated one from the Alexandria database"}, "values": {"static_permittivity": 16.7, "electronic_permittivity": 4.26, "ionic_permittivity": 12.5, "refractive_index": 2.06, "principal_refractive_indices": [1.872, 2.152, 2.152], "birefringence": 0.281, "reflectance_below_the_gap": 0.12, "electronic_polarisability_Å3_per_formula_unit": 13.1, "static_permittivity_tensor": [[18.7, 0, 0], [0, 18.7, 0], [0, 0, 12.9]], "electronic_permittivity_tensor": [[4.63, 0, 0], [0, 4.63, 0], [0, 0, 3.5]], "born_charges_e": [{"site": "Mn", "mean": 2.76, "tensor": [[2.62, 0.07, 0], [-0.07, 2.62, 0], [0, 0, 3.03]]}, {"site": "Ti", "mean": 5.14, "tensor": [[6.05, 0, 0], [0, 6.05, 0], [0, 0, 3.31]]}, {"site": "Te", "mean": 5.0, "tensor": [[5.93, 0, 0], [0, 5.93, 0], [0, 0, 3.15]]}, {"site": "O", "mean": -2.15, "tensor": [[-3.0, -0.49, 0.51], [-0.37, -1.86, -0.31], [0.46, -0.42, -1.58]]}], "infrared_active_frequencies_cm-1": [116, 143, 165, 172, 222, 270, 319, 367, 441, 497, 518, 580, 605, 664], "permittivity_that_each_adds": [1.51, 0.2, 1.87, 0.96, 0.01, 0.02, 4.27, 0.19, 1.9, 0.73, 0.35, 0.11, 0.27, 0.08], "other_optical_frequencies_cm-1": [77, 111, 143, 211, 266, 300, 335, 348, 368, 376, 453, 491, 537, 574, 645, 646, 655, 676, 680, 711], "highest_polar_longitudinal_frequency_cm-1": 753}, "ground_state": {"method": "r²SCAN+U", "program": "dft", "energy_above_hull_meV_per_atom": 30, "magnetic_order": "antiferromagnetic"}, "notes_on_the_results": {"notes": ["Of the 12.5 that the ions add to the mean permittivity, 4.27 comes from the vibration at 319 cm⁻¹ (kinetic energy 75% O and 16% Ti), 1.90 from that at 441 cm⁻¹ (91% O) and 1.87 from that at 165 cm⁻¹ (83% Mn). The lowest vibration that adds 0.1 or more is at 116 cm⁻¹ (42% Ti, 37% Te and 18% Mn), and adds 1.51. The polar vibrations' mean frequency, weighted by what each adds and taken over inverse squares, is 210 cm⁻¹.", "The lowest optical vibration's kinetic energy is 49% Te, 34% O and 18% Ti, and the highest one's 73% O, 14% Te and 13% Ti.", "The structure's symmetry forbids piezoelectricity.", "For comparison, the crystal was relaxed again and calculated wholly in PBEsol, with a U of 3.9 eV on Mn. Its volume there is the same. Its gap on the k-mesh is then 1.92 eV. That gives a mean electronic permittivity of 5.07 and a static one of 19.2, with the lowest vibration at 74 cm⁻¹. That relaxation, and any run in PBEsol with phonons or Berry phases, count in this record's times, but not in its values."]}, "run_times": {"this_property": ["r²SCAN+U finite-difference Γ-point phonons with their ground state (18 atoms, 75 k-points, spin-polarised): 2.6 min on 16 vCPUs (AMD EPYC).", "r²SCAN+U single point with Berry-phase polarisation, 10 runs (18 atoms, 144 k-points, spin-polarised): 11 to 49 s each on 16 vCPUs, summing to 5.3 min.", "HSE06 single point (18 atoms, 32 k-points, spin-polarised): 35 s on 16 vCPUs (AMD EPYC).", "HSE06 DFPT permittivity and Born charges with their ground state (18 atoms, 32 k-points, further k-points of its own for the field's response, spin-polarised): 2.6 min on 32 vCPUs (AMD EPYC).", "PBEsol+U single point (18 atoms, 48 k-points, spin-polarised): 9 s on 4 vCPUs (AMD EPYC).", "PBEsol+U single point (18 atoms, 256 k-points, spin-polarised): 12 s on 16 vCPUs (AMD EPYC).", "PBEsol+U relaxation (18 atoms, 48 k-points, spin-polarised, 7 steps): 9 s on 16 vCPUs (AMD EPYC).", "PBEsol+U single point with band energies, 2 runs (18 atoms, 256 k-points, spin-polarised): 16 s (bands at 44 k-points) and 18 s (bands at 72 k-points) on 16 vCPUs (AMD EPYC).", "PBEsol+U DFPT Γ-point phonons, permittivity and Born charges with their ground state (18 atoms, 75 k-points, further k-points of its own for the field's response, spin-polarised): 47 s on 16 vCPUs (AMD EPYC).", "Together these used 4.1 vCPU-hours."]}}